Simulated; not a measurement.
{"formula": "AgCO3", "space_group": "C2/c", "property": "band gap", "method": {"name": "HSE06, without phonons or spin–orbit coupling", "program": "dft", "known_error": "We have no test on such magnets, and in our tests on 44 magnetic insulators of 3d metals HSE06 missed the measured gap by 0.7 eV on average."}, "notes": ["Whether the gap is direct is judged in the zone of the magnetic cell, which is twice as large as the crystal's primitive cell and folds its bands.", "The remaining notes are on the crystal's structure and ground state.", "r²SCAN can choose the wrong magnetic order, or give one to a crystal that really has none."], "caution": "The crystal's structure or ground state is in some doubt; see the notes after the results.", "structure": {"cell": {"a": 8.987, "b": 4.772, "c": 6.588, "beta": 124.26}, "sites": [["Ag", "4c", 0.25, 0.25, 0], ["C", "4e", 0, 0.2414, 0.25], ["O", "4e", 0, 0.5147, 0.25], ["O", "8f", 0.133, 0.1161, 0.2703]], "relaxed_in": "r²SCAN", "starting_structure": "a calculated one from the Materials Project"}, "values": {"band_gap_eV": 1.82, "gap_type": "indirect", "least_direct_gap_eV": 1.88, "sizes_of_the_largest_moments_within_atomic_spheres_μB": {"Ag": 0.52}}, "ground_state": {"method": "r²SCAN", "program": "dft", "energy_above_hull_meV_per_atom": 7, "band_gap_eV": 0.53, "magnetic_order": "antiferromagnetic", "kind_of_order_is_decided_in_this_method": false}, "notes_on_the_results": {"notes": ["The remaining notes are on the crystal's structure and ground state.", "The crystal's relaxation began in space group R-3c with 10 atoms in the primitive cell, and didn't keep that symmetry.", "The magnetic order is undecided, since the states that were compared may fill their orbitals differently."]}, "run_times": {"this_property": ["HSE06 single point with band energies (20 atoms, 36 k-points, bands at 6 k-points, spin-polarised): 48 s on 16 vCPUs (AMD EPYC)."]}}